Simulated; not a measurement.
{"step": "SiH2N(CH3)2* → SiHN(CH3)2* + H*", "face": "Mo(110)", "about": "Part of a network of reactions for the thermal atomic layer deposition of Mo on itself. The slab was cut from the crystal at rev-vdW-DF2's lattice (a = 3.149 Å), and is 6.7 Å thick, with its lowest 50% of atoms held. In rev-vdW-DF2's tests of this slab with Cl, CO and an adatom, a finer k-mesh than the energies' moved an energy of adsorption by up to 0.03 eV (1.5%), a wider cell (where the site was the same) by 0.02 eV (0.8%), and more held layers by 0.02 eV (0.9%), where the percentages are of those energies' mean size. ", "method": "Plane-wave PAW DFT in our DFT code. rev-vdW-DF2 made the structures and vibrations, from starts that learned potentials proposed, and r²SCAN+rVV10, optB88-vdW and RPBE are single points on those structures. optB88-vdW is close kin to rev-vdW-DF2, so their agreement shows little, and RPBE has no dispersion, so it binds large fragments too weakly. A star marks what is adsorbed. Each fragment is alone in its cell on a clean face, where a film that grows is crowded and rough. Energies are electronic, with no zero-point energy unless they say so. The slab is Mo64, with its lowest 32 atoms held, in a cell of 1.12 nm² by 25 Å, with a dipole correction. Its k-mesh is 2×2 shifted for structures and 3×3 for energies, which are extrapolated from a Gaussian smearing of 0.2 eV. Each energy had a search for lower electronic states. rev-vdW-DF2's also tested for a magnet, and the other methods have spin only where it found one. Wavenumbers are with the slab held still, so by the reduced mass the stretch of a bond to one of its atoms is too low, by up to about half where that atom is much the lighter. Reactants and products are each at their lowest found, and apart, from runs that aren't among those timed here. Atoms count as bonded within 1.22 times the sum of their covalent radii plus 0.1 Å, and hollows of different stacking aren't told apart.", "search": "The learned potential PET-MAD began 18 scans and 40 guesses with the bonds half made, and refined the lowest, which it also tried at 24 other places. Another learned potential climbed from 32 copies of the lowest tops. DFT tried 2 of the lowest paths, and a lower one may exist. Moves between sites and conformers are taken to be faster than the step. One calculator jumped between all these structures, which is the likely cause of any warning on its trajectory's energy.", "known_errors": ["Against 15 barriers of small molecules on Ru, Rh, Ir and NiAl, derived from measurements (three are those of functionals that match molecular beams, one of them RPBE), the mean absolute error was 0.41 eV (46% of the mean size) in rev-vdW-DF2, 0.50 (55%) in r²SCAN+rVV10, 0.35 (39%) in optB88-vdW and 0.16 (18%) in RPBE. On average rev-vdW-DF2 put the 7 from the gas 0.56 eV (77%) too low, the 5 splittings on the surface 0.29 eV (31%) too low and the 3 recombinations 0.28 eV (22%) too high. In rev-vdW-DF2, 29 differences between them of over 0.2 eV (0.87 on average) were 58% off, and 86% had the right sign. So rev-vdW-DF2 missed our pass mark (0.2 eV and 25%, with differences under 50% off and 85% right in sign). RPBE met it. Trends between faces are barely tested. No measured case had a halogen, a precursor or a large ligand, or was on Mo or a silicide.", "A random 162 steps were searched again on PET-MAD alone, about three times as hard and from another seed. In rev-vdW-DF2 its top was over 0.1 eV lower (about 14% of a typical barrier) in 24, and that much higher in 11. Only 10 of the lower ones were converged saddles that lead to the products, and those were at most 0.5 eV lower.", "As a test of the program alone, VASP made r²SCAN+rVV10 single points on the same structures for 1099 steps of smaller fragments without spin. Its barriers differed from our DFT code's by a mean 0.004 eV (0.6% of their mean size), and by at most 0.03."], "outcome": "The top is a saddle that was converged on DFT's forces, with a negative curvature along its mode. DFT relaxations from its two sides gave the structures before and after it. Those could stop at 0.05 eV/Å, so either may be a shelf and no true minimum.", "top_above_the_reactants_eV": {"r²SCAN+rVV10": 0.2, "optB88-vdW": 0.21, "RPBE": 0.2}, "reaction_energy_eV": {"rev-vdW-DF2": -0.31, "r²SCAN+rVV10": -0.38, "optB88-vdW": -0.26, "RPBE": -0.73, "range": "0.47 eV, 112% of their mean size (0.12 eV without RPBE)", "signs": "agree"}, "rates": {"about": "By transition-state theory, at kT/h over the highest in free energy of the top and the two sides, with no tunnelling, diffusion or count of equivalent paths. Where two fragments meet, a constant is per site, and is to be multiplied by both coverages. The adsorbate's atoms vibrate harmonically on a rigid slab, with imaginary modes and those under 50 cm⁻¹ raised to that, which understates the entropy of what is loosely bound.", "°C": [200, 300, 400], "forward": {"rev-vdW-DF2_zero_point_change_to_the_top_eV": -0.08, "rev-vdW-DF2_prefactor_over_the_top_at_300_°C_per_s": "1.3e+13", "log10_rate_constant_per_s": {"rev-vdW-DF2": [11.9, 12.2, 12.4], "r²SCAN+rVV10": [11.8, 12.1, 12.3], "optB88-vdW": [11.6, 12.0, 12.2], "RPBE": [11.8, 12.1, 12.3], "range": [0.3, 0.2, 0.2], "range_without_RPBE": [0.3, 0.2, 0.2]}}, "backward": {"rev-vdW-DF2_zero_point_change_to_the_top_eV": -0.03, "rev-vdW-DF2_prefactor_over_the_top_at_300_°C_per_s": "4.5e+11", "log10_rate_constant_per_s": {"rev-vdW-DF2": [6.6, 7.5, 8.1], "r²SCAN+rVV10": [5.7, 6.7, 7.5], "optB88-vdW": [6.9, 7.8, 8.4], "RPBE": [2.0, 3.7, 4.9], "range": [4.9, 4.1, 3.5], "range_without_RPBE": [1.2, 1.1, 0.9]}}}, "in_rev-vdW-DF2": {"apart": {"SiH2N(CH3)2*": "N to 1 Mo; Si to 3 Mo; H to 1 Mo", "SiHN(CH3)2*": "Si to 4 Mo; H to 1 Mo", "H*": "H to 3 Mo"}, "along_the_path": {"before": {"eV_against_the_top_on_the_structures_mesh": -0.17, "parting_Si10–H12_Å": 1.64, "bonded": "N to 1 Mo; Si to 3 Mo; H to 1 Mo"}, "top": {"eV_against_the_top_on_the_structures_mesh": 0.0, "parting_Si10–H12_Å": 2.06, "bonded": "N to 1 Mo; Si to 3 Mo; H to 1 Mo"}, "after": {"eV_against_the_top_on_the_structures_mesh": -0.24, "parting_Si10–H12_Å": 2.92, "bonded": "N to 1 Mo; Si to 3 Mo; H to 3 Mo"}}, "at_the_top": {"bonds_to_the_slab_Å": {"N5–Mo(s)": [2.3], "Si10–Mo(s)": [2.52, 2.53, 2.82], "H12–Mo(s)": [1.84]}, "own_bonds_Å": {"C1–N5": 1.48, "N5–C6": 1.47, "N5–Si10": 1.86, "Si10–H11": 1.51}, "bader_charge_e": -0.57, "bader_charges_e": {"C1": 0.28, "N5": -1.35, "C6": 0.3, "Si10": 1.2}, "work_function_eV": {"clean": 4.84, "with_it": 4.25}, "d_band_centre_of_the_bonded_atoms_when_clean_eV": -0.21, "largest_move_of_a_slab_atom_Å": 0.12, "wavenumbers_cm-1": "518i 66 104 141 178 197 247 255 293 311 370 423 441 473 550 760 894 1006 1066 1089 1126 1191 1376 1392 1405 1421 1430 1438 1516 2031 2869 2890 2927 2953 2959 2985", "structure_Å": "C1 0.00 0.00 3.17; H2 -0.20 -1.08 3.15; H3 -0.87 0.53 2.76; H4 0.14 0.32 4.22; N5 1.22 0.30 2.38; C6 2.35 -0.36 3.05; H7 3.30 -0.16 2.53; H8 2.45 0.00 4.09; H9 2.20 -1.46 3.06; Si10 1.37 2.12 2.05; H11 1.42 2.68 3.45; H12 3.32 1.75 1.50; Mo(s) 0.93 0.12 0.11; Mo(s) -0.01 2.75 0.04; Mo(s) 2.78 2.72 0.03"}}, "run_times": ["a search for a fragment's poses with the learned potential PET-MAD (76 atoms): 393 s on 16 vCPUs (AMD EPYC).", "a search for a step's saddles with the learned potential PET-MAD (76 atoms): 497 s on 16 vCPUs (AMD EPYC).", "rev-vdW-DF2 search for a saddle and its ends in our DFT code, with the learned potential PET-MAD choosing the steps, 2 runs (76 atoms): 205 to 526 s each on 16 vCPUs (AMD EPYC).", "rev-vdW-DF2 relaxation of a slab in our DFT code (64 atoms): 29 s on 16 vCPUs (AMD EPYC).", "rev-vdW-DF2 single point on a slab in our DFT code, with a search for lower electronic states, 3 runs (64 to 76 atoms): 20 to 390 s each on 16 vCPUs (AMD EPYC).", "r²SCAN+rVV10 single point on a slab in our DFT code, with a search for lower electronic states, 2 runs (64 to 76 atoms): 166 to 202 s each on 16 vCPUs (AMD EPYC).", "optB88-vdW single point on a slab in our DFT code, with a search for lower electronic states, 2 runs (64 to 76 atoms): 41 to 77 s each on 16 vCPUs (AMD EPYC).", "RPBE single point on a slab in our DFT code, with a search for lower electronic states, 2 runs (64 to 76 atoms): 45 to 57 s each on 16 vCPUs (AMD EPYC).", "searches for saddles and their ends with a learned potential, and not DFT (76 atoms): 16 s on one shared H100.", "rev-vdW-DF2 force constants of an adsorbate by finite differences in our DFT code, 2 runs (76 atoms): 712 to 882 s each on 16 vCPUs (AMD EPYC)."]}